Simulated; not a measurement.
{"formula": "Li2ZrAs2", "space_group": "P-3m1", "property": "Bader charges", "method": {"name": "r²SCAN, with Bader's analysis of the density", "program": "our DFT code", "known_error": "In our tests on over 100 crystals, our DFT code's and VASP's mean charges of an element differed by 0.01 e in the median, and by about 0.3 e at most, in perchlorates, where our DFT code's match a calculation with all the electrons."}, "notes": ["A Bader charge is not an oxidation state: in a salt it's usually smaller, and in an alloy it also counts how the atoms share the space.", "Our own script averages the atoms' charges, and gives any maximum of the density on a bond between two like atoms of a non-metal or metalloid to those atoms.", "Electrons between the atoms, as in an electride, count as an atom's unless the density has a maximum there."], "structure": {"cell": {"a": 3.982, "c": 6.789}, "sites": [["Li", "2d", "1/3", "2/3", 0.3754], ["Zr", "1a", 0, 0, 0], ["As", "2d", "1/3", "2/3", 0.7726]], "relaxed_in": "r²SCAN", "starting_structure": "a calculated one, made by putting other elements into a structure from the Materials Project or the Crystallography Open Database and relaxing it with the learned potential PET-OMat"}, "values": {"mean_charges_e": {"Li": 0.86, "Zr": 1.85, "As": -1.78}, "mean_basin_volumes_Å3": {"Li": 3.6, "Zr": 14.5, "As": 35.8}}, "ground_state": {"method": "r²SCAN", "program": "our DFT code", "energy_above_hull_meV_per_atom": 0, "magnetic_order": "none"}, "run_times": {"this_property": ["Our DFT code, r²SCAN single point with Bader charges (5 atoms, 1,125 k-points): 8 s on 4 vCPUs (Intel Xeon)."]}}